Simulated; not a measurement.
{"formula": "CsCuCrF6", "space_group": "Imma", "property": "effective masses", "method": {"name": "r²SCAN+U without spin–orbit coupling or phonons, as the bare bands' conductivity masses, averaged over each edge's carriers at 300 K", "program": "The DFT code and BoltzTraP2 26.3.1"}, "notes": ["A carrier's mass is the harmonic mean over directions.", "The distance to the next band is the least at one k-point, among the states within 0.1 eV of the edge.", "The masses are averaged over magnetic domains.", "The moments are held in their order, which a real crystal may have lost at 300 K. Another order, even of nearly the same energy, can halve or double a heavy mass.", "Values are capped at 50 mₑ. A heavier mass is only rough, and the interpolation's noise can make it far too light.", "These masses can depend strongly on the U, and with the same U two codes differed by a quarter in one of our tests. Real carriers in such a crystal may hop as small polarons, which are left out.", "The remaining notes are on the crystal's structure and ground state.", "r²SCAN+U can choose the wrong magnetic order, or give one to a crystal that really has none."], "caution": "Some of these results are doubtful; see the notes after them.", "values": {"electron_mass_mₑ": "over 50", "electron_masses_by_direction_mₑ": {"along c": "over 50", "along a": "over 50", "along b": "over 50"}, "electron_density_of_states_mass_mₑ": 20, "effective_density_of_conduction_states_at_300_K_per_cm3": 2.2e+21, "distance_to_the_next_conduction_band_of_its_spin_eV": 0.35, "hole_mass_mₑ": "over 50", "hole_masses_by_direction_mₑ": {"along c": "over 50", "along b": "over 50", "along a": "over 50"}, "hole_density_of_states_mass_mₑ": 18, "effective_density_of_valence_states_at_300_K_per_cm3": 1.9e+21, "distance_to_the_next_valence_band_of_its_spin_eV": 0.05}, "structure": {"cell": {"a": 7.066, "b": 7.379, "c": 10.552}, "sites": [["Cs", "4e", 0, 0.25, 0.6202], ["Cu", "4c", 0.25, 0.25, 0.25], ["Cr", "4a", 0, 0, 0], ["F", "4e", 0, 0.25, 0.3138], ["F", "4e", 0, 0.25, 0.9433], ["F", "16j", 0.1926, 0.0457, 0.1211]], "relaxed_in": "r²SCAN+U (U = 1 eV on Cr)", "starting_structure": "a calculated one from the Materials Project"}, "ground_state": {"method": "r²SCAN+U", "program": "dft", "energy_above_hull_meV_per_atom": 0, "magnetic_order": "antiferromagnetic"}, "notes_on_the_results": {"notes": ["Electrons: 220 mₑ along c, 240 along a and 380 along b, with a harmonic mean of 260. Their density-of-states mass, with all bands and valleys, is 19.8 mₑ. At the edge's own wavevector, the next band of its spin lies 0.36 eV higher. Among the states within 0.1 eV of the edge, that vertical distance falls to about 0.35 eV.", "Holes: 140 mₑ along c, 150 along b and 160 along a, with a harmonic mean of 150. Their density-of-states mass, with all bands and valleys, is 17.8 mₑ. At the edge's own wavevector, the next band of its spin lies 0.08 eV lower. Among the states within 0.1 eV of the edge, that vertical distance falls to about 0.05 eV.", "The gap of these bands, 0.97 eV, is well under HSE06's, 4.06, but HSE06 can overstate the gaps of such compounds, so either may be the nearer.", "The magnetic cell is twice as large as the crystal's primitive cell. That folds the bands, so the next band can be the same one, brought from another wavevector.", "The remaining notes are on the crystal's structure and ground state.", "In its magnetic order, a distortion strains the crystal by up to 0.2% and shifts atoms by up to 0.02 Å, which is averaged out in the structure that is given.", "The crystal has moments on Cu, which has no U, and in our tests on such compounds the gap in r²SCAN+U was typically a third of HSE06's."], "on_the_method": {"known_error": "We have no test on magnets or on bands as narrow as its electrons' and holes', whose masses depend strongly on the functional and the U, and whose real carriers often hop as small polarons."}}, "run_times": {"this_property": ["r²SCAN+U single point with band energies, 4 runs (36 atoms, 96 k-points, spin-polarised): from 2.1 min (bands at 28 k-points) to 9.9 min (bands at 320 k-points) on 16 vCPUs, summing to 23 min.", "BoltzTraP2, band interpolation and Boltzmann transport (36 atoms, 8 bands, 33 irreducible k-points): 3 s on 4 vCPUs (Intel Xeon).", "Together these used 6.0 vCPU-hours."]}}